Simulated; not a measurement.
{"step": "Rh(CH2CHCHCH2)(Cp)* → Rh(CH2CHCHCH)(Cp)* + H*", "covered_by": "CO*, 12 in the cell, or 7.6 a nm²", "abbreviations": {"Cp": "cyclopentadienyl, C5H5"}, "face": "Rh(111)", "about": "Part of a network of reactions for the thermal atomic layer deposition of Rh on itself. The slab was cut from the crystal at rev-vdW-DF2's lattice (a = 3.811 Å), and is 6.6 Å thick, with its lowest 50% of atoms held. In rev-vdW-DF2's tests of this slab with Cl, CO and an adatom, a finer k-mesh than the energies' moved an energy of adsorption by up to 0.01 eV (0.6%), a wider cell (where the site was the same) by 0.04 eV (2.1%), and more held layers by 0.06 eV (3.0%), where the percentages are of those energies' mean size. The clean slab has no moment in rev-vdW-DF2, but r²SCAN+rVV10 has a magnetic state that is 3 meV an atom lower, which isn't used.", "method": "Plane-wave PAW DFT in our DFT code. rev-vdW-DF2 made the structures and vibrations, from starts that learned potentials proposed, and r²SCAN+rVV10, optB88-vdW and RPBE are single points on those structures. optB88-vdW is close kin to rev-vdW-DF2, so their agreement shows little. RPBE has no dispersion, so it binds large fragments too weakly, to the slab and to each other. A star marks what is adsorbed. Energies are electronic, with no zero-point energy unless they say so. PET-MAD ran with D3 dispersion. The slab is Rh100, with its lowest 50 atoms held, in a cell of 1.57 nm² by 25 Å, with a dipole correction. Its k-mesh is 2×2 shifted for structures and 3×3 for energies, which are extrapolated from a Gaussian smearing of 0.2 eV. Each energy had a search for lower electronic states. rev-vdW-DF2's also tested for a magnet, and the other methods have spin only where it found one. In a bond or a structure the slab's atoms are marked (s) and the layer's (l), and z is from the slab's highest atom under the layer alone. Atoms count as bonded within 1.22 times the sum of their covalent radii plus 0.1 Å, and hollows of different stacking aren't told apart. Wavenumbers are with the slab held still, so by the reduced mass the stretch of a bond to one of its atoms is too low, by up to about half where that atom is much the lighter. The layer is held still too, so the stretch of a heavy atom's bond to one of its light atoms can be several times too low. The layer's copies are spectators, and whatever the equation names is added to them. Every structure has that same count, which stay whole on the slab but are arranged anew, and its energy is taken against the layer alone, as its own search arranged it, which needn't be the lowest way. What is added can squeeze the spectators into the rest of a small cell, which can cost more than on a wide face at this coverage. Only a metal atom that is added, bare or in a complex, may bond to spectators, and not if one of its ligands is their like. Any other bond to one counts as another species, and so as another step. Whether such a layer would form, or last at a process's temperature, isn't tested here. Each reactant and product is at its lowest found, in a cell of its own with the whole layer. But Rh(CH2CHCHCH2)(Cp)* was sought by landing the free molecule, so a lower form may lie behind a barrier. A path may pass through such a form, and the values still count from the given one.", "the_layer_alone_in_rev-vdW-DF2": {"copies_by_their_bonds": {"C to 3 Rh": 9, "C to 1 Rh": 3}}, "search": "The learned potential PET-MAD began 18 scans and 40 guesses with the bonds half made, tried tops in 112 further arrangements of the spectators, and refined the lowest. DFT tried 3 of its lowest paths, and a lower one may exist. Moves between sites, of the spectators too, are taken to be faster than the step.", "known_errors": ["Against 15 barriers of small molecules on Ru, Rh, Ir and NiAl, derived from measurements (three are those of functionals that match molecular beams, one of them RPBE), the mean absolute error was 0.41 eV (46% of the mean size) in rev-vdW-DF2, 0.50 (55%) in r²SCAN+rVV10, 0.35 (39%) in optB88-vdW and 0.16 (18%) in RPBE. On average rev-vdW-DF2 put the 7 from the gas 0.56 eV (77%) too low, the 5 splittings on the surface 0.29 eV (31%) too low and the 3 recombinations 0.28 eV (22%) too high. In rev-vdW-DF2, 29 differences between them of over 0.2 eV (0.87 on average) were 58% off, and 86% had the right sign. So rev-vdW-DF2 missed our pass mark (0.2 eV and 25%, with differences under 50% off and 85% right in sign). RPBE met it. Trends between faces are barely tested. No measured case had a halogen, a precursor or a large ligand, or was on Mo or a silicide.", "In all 26 whole reactions that were checked against tabulated enthalpies (of metal halides, carbonyls and RuO₄), all four methods put the way from the gaseous precursor to the film too far uphill, by a mean 1.6 to 1.9 eV a molecule (47% to 57% of the mean size). Their spread doesn't show this error, and how it's shared among the steps is unknown.", "That check is of clean faces. Among spectators only two values were checked, water's binding among O on Ru and CO's barrier to burning among O on Rh (with 0.44 of a layer, against the measured 0.5), and the mean absolute error was 0.18 eV (20% of the mean size) in rev-vdW-DF2, 0.33 (37%) in r²SCAN+rVV10, 0.18 (21%) in optB88-vdW and 0.27 (30%) in RPBE. These are too few for a pass.", "A lower arrangement may exist. A fragment that is no step's reactant has seldom had such a start.", "Of 161 random states and tops on covered faces, a search twice as long from another seed found one lower by over 0.1 eV for 29 (18%), by 1.12 eV at most, and only a higher one for 25. It found one for 1 of the 2 that had none.", "In 14 random cases with no spin in the narrower cells, VASP's r²SCAN+rVV10 gave the saddles' heights over their two ends within 0.008 eV of this program's on average (1.0% of their mean size), and 0.04 eV at worst."], "outcome": "On the lowest proposed path DFT couldn't converge this step's saddle, so the barrier is only an estimate, which may be too high or too low. The top is no stationary point: DFT relaxed it with its reacting coordinates held where PET-MAD's path was highest, and with springs on any other bond within the adsorbate that was about to part. ", "top_above_the_reactants_eV": {"clean": {"rev-vdW-DF2": 0.63, "r²SCAN+rVV10": 0.57, "optB88-vdW": 0.76, "RPBE": 0.95}}, "top_above_the_free_molecule_eV": {"clean": {"rev-vdW-DF2": -2.21, "r²SCAN+rVV10": -2.72, "optB88-vdW": -2.04, "RPBE": 0.38}}, "entrance": "PET-MAD pressed the molecule through the layer onto the slab and lifted it off in several ways, and DFT relaxed only the highest point of the lowest one or two, with the height of its centre held and springs that keep its bonds from stretching far, which can raise it. A point whose layer then moved by over 0.8 Å is passed over, so the easiest way in may be lower. It lay 2.6 Å from the slab, and at -0.38 eV against the free molecule in rev-vdW-DF2. So no clear barrier over the gas was seen, but the potential may hide one further in. The layer moved by up to 0.5 Å in that relaxation, so a point further in may lie higher.", "in_rev-vdW-DF2": {"apart": {"Rh(CH2CHCHCH2)(Cp)*": "Rh to 3 Rh; C to 1 Rh (×5)"}, "at_the_top": {"bonds_to_the_slab_Å": {"Rh1–Rh(s)": [2.57, 2.62, 2.85], "C2–Rh(s)": [2.07], "H3–Rh(s)": [1.7, 2.0], "C12–Rh(s)": [2.21], "C16–Rh(s)": [2.19], "C18–Rh(s)": [2.09], "C20–Rh(s)": [2.25]}, "own_bonds_Å": {"Rh1–C2": 2.2, "Rh1–C5": 2.17, "C2–C5": 1.43, "Rh1–C7": 2.29, "C5–C7": 1.44, "Rh1–C9": 2.36, "C7–C9": 1.39, "Rh1–C14": 2.14, "C12–C14": 1.49, "C14–C16": 1.49, "C16–C18": 1.48, "C12–C20": 1.43, "C18–C20": 1.47}, "bader_charge_e": 0.38, "bader_charges_e": {"Rh1": 0.35, "C2": -0.22, "C5": -0.06, "C7": -0.03, "C9": -0.09, "C12": -0.07, "C14": -0.12, "C16": -0.09, "C18": -0.09, "C20": -0.1}, "work_function_eV": {"the_layer_alone": 6.87, "with_it": 5.72}, "to_the_nearest_spectators_Å": ["H19–O(l) 2.45", "H21–O(l) 2.45", "H13–O(l) 2.47"], "structure_Å": "Rh1 0.00 0.00 2.05; C2 1.86 1.17 1.99; H3 2.56 2.28 1.23; H4 2.60 0.60 2.56; C5 0.84 1.90 2.68; H6 0.45 2.84 2.28; C7 0.23 1.37 3.86; H8 -0.63 1.89 4.27; C9 0.58 0.11 4.34; H10 -0.02 -0.35 5.12; H11 1.56 -0.35 4.15; C12 -0.42 -3.13 2.25; H13 0.52 -3.47 2.67; C14 -1.00 -1.80 2.63; H15 -0.97 -1.65 3.72; C16 -2.39 -1.83 2.11; H17 -3.13 -1.14 2.53; C18 -2.76 -3.25 1.91; H19 -3.68 -3.64 2.38; C20 -1.51 -4.01 1.99; H21 -1.48 -5.07 2.25; Rh(s) 0.95 -1.17 -0.09; Rh(s) -0.41 1.17 -0.20; Rh(s) -1.77 -1.12 0.13; Rh(s) 2.23 1.20 -0.04; Rh(s) 3.62 3.53 0.07; Rh(s) -0.45 -3.47 0.07; Rh(s) -3.08 -3.44 -0.14; O(l) -5.74 -4.95 2.57; O(l) -3.34 -6.63 2.65; O(l) 2.43 -5.04 2.54"}}, "notes": ["The two faces' tops are bound in unlike ways, so their difference includes a change of path.", "In RPBE the reactant lies above the free molecule at this structure, so barriers and rates from that state mean little there."], "doubts": ["Some of these results are doubtful; see the notes after them."], "notes_on_the_results": {"doubts": ["Rh(CH2CHCHCH2)(Cp)* has a ring that lies on the surface, and holds its Rh by only one carbon, so it's well on the way to splitting.", "Rh(CH2CHCHCH2)(Cp)* on the clean face has a ring that lies on the slab, and holds its Rh by only one carbon, so it's well on the way to splitting.", "In rev-vdW-DF2 2 of 5 starts of Rh(CH2CHCHCH2)(Cp)* on the clean face didn't stay as they were. The lowest of those became Rh(CH2CHCHCH2)* + (Cp)*, 0.44 eV below the given state, which may be short-lived."]}, "run_times": ["a search for a fragment's layers with the learned potential PET-MAD (162 atoms): 3,281 s on 16 vCPUs (AMD EPYC).", "anneals by molecular dynamics, and relaxations with a learned potential, and not DFT (124 atoms): 139 s on one shared H100.", "relaxations with a learned potential, and not DFT (124 atoms): 2 s on one shared H100.", "rev-vdW-DF2 relaxation of a slab in our DFT code, 4 runs (124 atoms): 182 to 451 s each on 16 vCPUs (AMD EPYC, Intel Xeon).", "rev-vdW-DF2 single point on a slab in our DFT code, with a search for lower electronic states, 3 runs (124 to 145 atoms): 210 to 3,722 s each on 16 vCPUs (Intel Xeon).", "a search for a fragment's poses with the learned potential PET-MAD (121 atoms): 1,165 s on 16 vCPUs (AMD EPYC).", "a search for a step's saddles with the learned potential PET-MAD, 2 runs (121 to 145 atoms): 2,154 to 3,567 s each on 16 vCPUs (Intel Xeon).", "a search for a fragment's poses among spectators with the learned potential PET-MAD (145 atoms): 1,540 s on 16 vCPUs (Intel Xeon).", "rev-vdW-DF2 search for a saddle and its ends in our DFT code, with the learned potential PET-MAD choosing the steps (145 atoms): 6,687 s on 16 vCPUs (AMD EPYC).", "r²SCAN+rVV10 single point on a slab in our DFT code, with a search for lower electronic states, 2 runs (124 to 145 atoms): 574 to 1,529 s each on 16 vCPUs (AMD EPYC, Intel Xeon).", "optB88-vdW single point on a slab in our DFT code, with a search for lower electronic states, 2 runs (124 to 145 atoms): 226 to 490 s each on 16 vCPUs (AMD EPYC, Intel Xeon).", "RPBE single point on a slab in our DFT code, with a search for lower electronic states, 2 runs (124 to 145 atoms): 93 to 111 s each on 16 vCPUs (AMD EPYC).", "rev-vdW-DF2 force constants of an adsorbate by finite differences in our DFT code, 4 runs (145 atoms): 1,310 to 3,524 s each on 16 vCPUs (AMD EPYC, Intel Xeon)."]}